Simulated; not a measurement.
{"formula": "Sc11Nb3O24", "space_group": "P1", "property": "point defect", "of": {"defect": "W on Nb's site", "site": ["Nb", "1a", 0.5113, 0.3189, 0.6517]}, "method": {"name": "DD-RSH-CAM supercell at one k-point, with the atoms held where r²SCAN left them after a search in PBEsol, and corrected for its size", "program": "VASP 6.6.1, with our DFT code for the band gap and the permittivities, and pydefect 0.10.1 for the correction", "known_error": "Seventeen donors' levels were 0.19 eV from measured ones on average, but the six deeper than 0.1 eV were 0.4 off and the worst 1.7."}, "notes": ["VASP then ran DD-RSH-CAM on four of the defect's structures and on the perfect cell, with the atoms held. Those are the states that were stable in r²SCAN or might become so, with any other spin that lay lowest in PBEsol but that neither of the two could hold, and the hybrid hasn't tested any other charge. The valence-band top is the perfect cell's highest level, moved by r²SCAN's step from its k-point to the true top, and the gap of 5.5 eV is DD-RSH-CAM's by our DFT code. DD-RSH-CAM's share of exact exchange falls from 100% at short range to 21% at long range, which is the inverse of the crystal's electronic permittivity, and is half way between at 0.3 Å. Where a band edge is made of d levels whose shell isn't full, DD-RSH-CAM's gap can be far too wide: by 1 to 3 eV in the monoxides from MnO to NiO (Liu et al., 2020, J. Phys.: Condens. Matter 32, 015502). In our tests it is 0.7 eV too wide in TiO₂, whose shell is empty, and in LiCoO₂, whose cobalt has no moment, it is 6.5 eV where HSE06 gives 4.2.", "The exact exchange is cut off at 8.5 Å, the radius of a sphere of the supercell's volume, but the nearest images lie only 9.3 Å apart. A bond's or an ion's electrons spread over an Å or two, so they partly exchange with their own copies, which lowers the valence band, and can put a level in DD-RSH-CAM too high in the gap by perhaps 0.2 eV.", "The remaining notes are on the crystal's structure and ground state.", "In a wide-gap oxide of Ti, V, Nb, Ta, Mo or W, the gap in r²SCAN is typically 0 to 15% below the measured edge of absorption, by our tests."], "caution": "Some of these results are doubtful; see the notes after them.", "structure": {"cell": {"a": 6.071, "b": 6.115, "c": 23.563, "alpha": 92.93, "beta": 92.93, "gamma": 99.26}, "sites": [["Sc", "1a", 0, 0, 0], ["Sc", "1a", 0.0055, 0.8263, 0.1546], ["Sc", "1a", 0.0232, 0.6618, 0.3032], ["Sc", "1a", 0.0427, 0.3941, 0.5692], ["Sc", "1a", 0.0479, 0.1536, 0.8674], ["Sc", "1a", 0.2276, 0.7498, 0.687], ["Sc", "1a", 0.234, 0.5146, 0.9823], ["Sc", "1a", 0.2733, 0.8998, 0.5533], ["Sc", "1a", 0.2733, 0.4138, 0.1175], ["Sc", "1a", 0.3013, 0.6387, 0.8267], ["Sc", "1a", 0.477, 0.0064, 0.9364], ["Sc", "1a", 0.4869, 0.7766, 0.2312], ["Sc", "1a", 0.5118, 0.5088, 0.4986], ["Sc", "1a", 0.5145, 0.1569, 0.8043], ["Sc", "1a", 0.5517, 0.6571, 0.3664], ["Sc", "1a", 0.7315, 0.2608, 0.1857], ["Sc", "1a", 0.7381, 0.0229, 0.4815], ["Sc", "1a", 0.7719, 0.4114, 0.0548], ["Sc", "1a", 0.8048, 0.1451, 0.326], ["Sc", "1a", 0.8108, 0.91, 0.6149], ["Sc", "1a", 0.9805, 0.5099, 0.4354], ["Sc", "1a", 0.9827, 0.2716, 0.7312], ["Nb", "1a", 0.2561, 0.2452, 0.2491], ["Nb", "1a", 0.2724, 0.0849, 0.404], ["Nb", "1a", 0.5113, 0.3189, 0.6517], ["Nb", "1a", 0.5437, 0.8928, 0.0755], ["Nb", "1a", 0.7535, 0.7491, 0.7492], ["Nb", "1a", 0.7675, 0.5817, 0.9041], ["O", "1a", 0.0245, 0.6197, 0.7584], ["O", "1a", 0.0499, 0.5076, 0.8791], ["O", "1a", 0.0536, 0.7042, 0.608], ["O", "1a", 0.0845, 0.3039, 0.0453], ["O", "1a", 0.1282, 0.1694, 0.172], ["O", "1a", 0.1532, 0.1177, 0.3217], ["O", "1a", 0.1628, 0.7614, 0.3865], ["O", "1a", 0.1593, 0.8335, 0.2342], ["O", "1a", 0.1938, 0.6028, 0.5061], ["O", "1a", 0.2252, 0.2024, 0.946], ["O", "1a", 0.2327, 0.407, 0.6796], ["O", "1a", 0.2357, 0.3003, 0.7982], ["O", "1a", 0.2945, 0.865, 0.0103], ["O", "1a", 0.2966, 0.9541, 0.8564], ["O", "1a", 0.3054, 0.7625, 0.1238], ["O", "1a", 0.3386, 0.536, 0.2941], ["O", "1a", 0.3734, 0.4078, 0.4135], ["O", "1a", 0.388, 0.0683, 0.4811], ["O", "1a", 0.4028, 0.0089, 0.6422], ["O", "1a", 0.4027, 0.3687, 0.5769], ["O", "1a", 0.4438, 0.8414, 0.7572], ["O", "1a", 0.4663, 0.6496, 0.9218], ["O", "1a", 0.4731, 0.4564, 0.1962], ["O", "1a", 0.4883, 0.555, 0.0481], ["O", "1a", 0.5304, 0.1952, 0.1043], ["O", "1a", 0.5327, 0.1291, 0.2585], ["O", "1a", 0.5559, 0.0115, 0.3788], ["O", "1a", 0.5919, 0.8156, 0.5481], ["O", "1a", 0.6299, 0.6677, 0.6707], ["O", "1a", 0.6456, 0.3273, 0.7331], ["O", "1a", 0.6525, 0.6142, 0.822], ["O", "1a", 0.6539, 0.2591, 0.8876], ["O", "1a", 0.6823, 0.0989, 0.0081], ["O", "1a", 0.6976, 0.9175, 0.1693], ["O", "1a", 0.7291, 0.71, 0.446], ["O", "1a", 0.7413, 0.8057, 0.296], ["O", "1a", 0.791, 0.3635, 0.505], ["O", "1a", 0.8019, 0.4606, 0.3561], ["O", "1a", 0.8102, 0.2613, 0.632], ["O", "1a", 0.8316, 0.0376, 0.7946], ["O", "1a", 0.852, 0.8461, 0.0719], ["O", "1a", 0.8632, 0.9067, 0.9145], ["O", "1a", 0.8897, 0.568, 0.9808], ["O", "1a", 0.9134, 0.488, 0.1365], ["O", "1a", 0.9455, 0.3479, 0.2563], ["O", "1a", 0.9725, 0.1528, 0.421], ["O", "1a", 0.9734, 0.9499, 0.6994], ["O", "1a", 0.998, 0.0534, 0.5482]], "relaxed_in": "r²SCAN", "starting_structure": "a calculated one from the Materials Project"}, "values": {"stable_charges": null, "transition_levels": null}, "ground_state": {"method": "r²SCAN", "program": "our DFT code", "energy_above_hull_meV_per_atom": 12, "magnetic_order": "none"}, "notes_on_the_results": {"notes": ["Charges from +1 to −1 were calculated, in a supercell of 228 atoms whose images lie 9.3 Å apart. There, at one mean-value k-point, away from Γ, VASP relaxed 13 defect structures with PBEsol, and then, with r²SCAN, the best at each charge that the defect held. A relaxation stops, often at its first step in the second functional, once it is predicted to gain under 4 meV more in the first or 8 meV in the second, and that gain is counted. One that runs out of steps may have up to 50 meV left. The size correction (after Kumagai and Oba) uses a static permittivity of 24 to 32 by axis. Of three sites it is on the one that is lowest at a charge of +1, by 0.47 and 0.72 eV in PBEsol. Its other charges were started only there, and on another site its levels may differ. Of the six sites that Nb has, only three were calculated.", "Its levels in DD-RSH-CAM aren't settled, since the exact exchange reaches too far for a supercell of this shape.", "Counting from the valence-band top, the study from r²SCAN's energies, in HSE06's gap of 4.5 eV, has (+1/0) at 3.55 eV; (0/−1) at 4.30 eV. That puts (+1/0) 0.97 eV and (0/−1) 0.23 eV below HSE06's conduction-band bottom. Not all of that study's levels are settled.", "These further numbers aren't settled. By DD-RSH-CAM's own states, at +1, 0 and −1, (+1/0) lies 1.57 eV below the conduction-band bottom, and (0/−1) lies 0.54 eV below the conduction-band bottom.", "Another form of this crystal is 4 meV per atom lower, so this one may be unstable to a distortion that this supercell can't hold."]}, "run_times": {"this_property": ["Our DFT code, r²SCAN DFPT permittivity and Born charges with their ground state (76 atoms, 16 k-points, further k-points of its own for the field's response): 2.3 min on 16 vCPUs (Intel Xeon).", "Our DFT code, RPA@r²SCAN dielectric matrix at one q-point with its ground state (76 atoms, 2 k-points, 3,590 empty bands, 100 eV screening cutoff): 17 min on 16 vCPUs (Intel Xeon).", "Our DFT code, DD-RSH-CAM single point (76 atoms, 9 k-points): 8.7 min on 32 vCPUs (Intel Xeon).", "Our DFT code, DD-RSH-CAM's screened stand-in single point with band energies (76 atoms, 9 k-points, bands at 4 k-points): 20 min on 32 vCPUs (Intel Xeon).", "Our DFT code, r²SCAN single point (76 atoms, 16 k-points): 23 s on 16 vCPUs (AMD EPYC).", "Our DFT code, HSE06 single point with band energies (76 atoms, 9 k-points, bands at 4 k-points): 12 min on 32 vCPUs (AMD EPYC).", "Our DFT code, r²SCAN single point with band energies (76 atoms, 30 k-points, bands at 4 k-points): 50 s on 16 vCPUs (AMD EPYC).", "Our DFT code, r²SCAN DFPT Γ-point phonons, permittivity and Born charges with their ground state (76 atoms, 16 k-points, further k-points of its own for the field's response): 90 min on 16 vCPUs (AMD EPYC).", "pydefect, finite-size charge corrections, 17 runs: 3 to 8 s each on 4 vCPUs, summing to 65 s.", "Its runs, timed or not, include those on the perfect crystal, and the semilocal search for the defect's structures."]}}